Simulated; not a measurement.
{"material": "YPt₃ on β-Ga₂O₃(100)", "family": "contacts to zinc oxide and gallium oxide", "design": {"semiconductor": "beta-Ga2O3", "face": "(100)", "contact": "YPt3"}, "name": "YPt₃ on β-Ga₂O₃(100)", "semiconductor": "beta-Ga2O3", "semiconductor_face": "(100)", "contact": "YPt3", "contact_structure": "relaxed from COD 1537937", "contact_space_group": "Pm-3m", "spin": "none, so any magnetic order is left out", "terminating_element": null, "segregated_element": null, "method": "Periodic cells of alternating semiconductor and contact, each with two interfaces and its own orientation of the contact, which takes the strain. The learned potential PET-MAD chose each cell's endings and arrangement. The DFT code then relaxed all but the semiconductor's middle in r²SCAN (PAW, 480 eV). A barrier joins r²SCAN's Fermi level to the bulk's HSE06 band edges through the electrostatic potential in that middle. It and the interface energy are means of the cell's two interfaces. The interface energy is against the bulk semiconductor and the strained contact, whose strain energy is the learned potential's, at the chemical potentials given, which are in the middle of any range that is left free, and against the pure element for any added atoms. That with no reservoir has each cell at the potentials that favour it least, of those that the two crystals allow. A relaxation has settled once its forces are under 0.12 eV/Å and the next step promises under 0.03 eV, or once they are under 0.35 eV/Å and two steps have gained under 0.03 eV.", "check_against_measurements": {"summary": "This method failed its comparison with measurements on such contacts. Against published electron barriers of 28 contacts on ZnO and β-Ga₂O₃, it was 0.57 eV off (root mean square), and 0.28 eV too low on average. The difference between two contacts was 0.75 eV off, which is worse than the 0.25 eV of predicting none, as it makes barriers vary with the metal far more than measured ones do. Compounds and interface energies are unchecked. That comparison came before the search was made to favour stoichiometric faces, and a rerun of most of its cases was still worse than predicting none. The calculated gaps of ZnO and β-Ga₂O₃ are only 2.50 and 4.19 eV, against a measured 3.35 (as quoted in Allen's thesis, University of Canterbury, 2008) and 4.88 (as quoted by Mock et al., Physical Review B 96, 245205, 2017), so hole barriers are probably too low. So these values are this method's, and aren't known to be a real contact's.", "properties": {}}, "notes": ["every interface is clean and at 0 K; the search lets the outer 3 to 4 Å of each crystal mix, which for a reactive metal can take up most or all of the contact, as that may be only 11 Å thick", "the search is short and can miss the lowest arrangement, and the barriers have no image lowering or band bending", "the k-mesh is shifted to leave out the zone's centre, so states at a band's very edge aren't sampled; a negative barrier means that the Fermi level lies in the band, and its size is rough", "in choosing the cells, any more or less O than a stoichiometric face has was priced at whichever end of the semiconductor's range of chemical potentials favours it least"], "caution": "Some of these results are doubtful; see the notes after them.", "electron_barrier_eV": 0.75, "hole_barrier_eV": 3.43, "hse06_band_gap_eV": 4.19, "interface_energy_J_per_m2": -0.29, "interface_energy_with_no_reservoir_J_per_m2": 1.33, "values_are": "means over the cells", "cells_without_a_result": 0, "barrier_standard_error_eV": 0.22, "barrier_standard_error_is": "from the difference between a cell's two interfaces", "chemical_potentials_against_the_elements_eV": {"Ga": -2.61, "O": -1.74, "Y": -2.14, "Pt": -0.71}, "cells": [{"contact_face": "(100)", "contact_strains_percent": [4.9, 0.3], "area_angstrom2": 35.3, "formula": "Ga31O47Pt19Y10", "electron_barrier_eV": 0.65, "hole_barrier_eV": 3.54, "interface_energy_J_per_m2": -0.39, "rough_electron_barriers_at_the_semiconductors_upper_and_lower_faces_from_the_field_in_its_middle_eV": [0.96, 0.34], "k_mesh": [6, 4, 1], "largest_force_eV_per_angstrom": 0.068, "relaxation_settled": true, "thickest_mixed_layer_angstrom": 2.7, "contact_atoms": 29, "contact_atoms_over_3.6_angstrom_from_the_semiconductors": 15, "structure_from_the_learned_potential": {"lattice_angstrom": [[0.0, 5.808, 0.0], [-6.077, 0.0, 0.0], [2.56, -1.653, 39.592]], "species": ["Pt", "Pt", "Pt", "Pt", "Ga", "Pt", "Y", "Y", "O", "O", "O", "O", "Ga", "Ga", "Ga", "O", "O", "O", "O", "Ga", "Ga", "Ga", "Ga", "O", "O", "O", "O", "O", "O", "O", "O", "Ga", "Ga", "Ga", "Ga", "O", "O", "O", "O", "Ga", "Ga", "Ga", "Ga", "O", "O", "O", "O", "O", "O", "O", "O", "Ga", "Ga", "Ga", "Ga", "O", "O", "O", "O", "Ga", "Ga", "Ga", "Ga", "O", "O", "O", "O", "O", "O", "O", "O", "Ga", "Ga", "Ga", "Ga", "O", "O", "O", "O", "Ga", "Y", "O", "O", "Y", "O", "Ga", "Ga", "Y", "Pt", "Y", "Pt", "Pt", "Pt", "Pt", "Pt", "Y", "Pt", "Y", "Pt", "Pt", "Pt", "Pt", "Pt", "Y", "Pt", "Y", "Pt"], "cartesian_positions_angstrom": [[-4.506, 4.33, -15.05], [-4.507, 1.479, -15.049], [-1.565, 4.329, -15.051], [-1.564, 1.479, -15.049], [-6.075, -0.001, -13.885], [-3.037, 2.906, -13.389], [-3.04, -0.002, -12.693], [0.002, 2.902, -11.494], [-1.665, 1.398, -11.159], [-4.409, 1.398, -11.155], [-4.411, 4.407, -11.132], [-1.664, 4.405, -11.133], [-3.04, 2.901, -10.886], [-4.552, 0.005, -9.917], [-1.521, 0.004, -9.921], [-6.076, 2.889, -9.081], [-3.038, 2.891, -8.996], [0.001, 0.051, -8.961], [-3.036, 0.057, -8.921], [-1.481, 2.895, -7.938], [-4.595, 2.896, -7.938], [-3.038, 5.708, -7.005], [-0.0, 5.724, -7.005], [-1.509, 4.499, -7.036], [-4.566, 4.499, -7.037], [-1.509, 1.337, -6.912], [-4.566, 1.336, -6.912], [-3.038, 0.145, -5.072], [0.0, 0.147, -5.063], [-3.038, 2.77, -4.931], [0.0, 2.77, -4.931], [-1.519, 1.561, -4.864], [-4.557, 1.561, -4.864], [-3.038, 4.38, -4.054], [0.0, 4.38, -4.054], [-1.519, 4.423, -3.02], [-4.557, 4.423, -3.02], [-1.519, 1.426, -2.931], [-4.557, 1.426, -2.931], [0.0, 1.469, -1.897], [-3.038, 1.469, -1.897], [-1.519, 4.288, -1.087], [-4.557, 4.288, -1.087], [0.0, 3.079, -1.02], [-3.038, 3.079, -1.02], [0.0, 5.69, -0.913], [-3.038, 5.69, -0.913], [-1.519, 4.504, 0.913], [-4.557, 4.504, 0.913], [-1.519, 1.308, 1.02], [-4.557, 1.308, 1.02], [0.0, 0.099, 1.087], [-3.038, 0.099, 1.087], [-1.519, 2.918, 1.897], [-4.557, 2.918, 1.897], [0.0, 2.961, 2.931], [-3.038, 2.961, 2.931], [0.0, 5.772, 3.02], [-3.038, 5.772, 3.02], [-4.557, 0.006, 4.054], [-1.519, 0.006, 4.054], [0.0, 2.826, 4.864], [-3.038, 2.826, 4.864], [-4.557, 1.616, 4.931], [-1.519, 1.616, 4.931], [-4.574, 4.226, 5.052], [-1.504, 4.235, 5.065], [-3.087, 3.016, 6.893], [-3.064, 5.614, 6.868], [-6.055, 3.062, 6.897], [-6.001, 5.722, 7.033], [-1.47, 4.507, 6.99], [-4.546, 4.402, 7.096], [-3.138, 1.356, 7.741], [-0.033, 1.513, 7.923], [-1.648, 1.592, 8.822], [-1.468, 4.465, 8.853], [-4.544, 1.577, 9.045], [-4.447, 4.329, 9.11], [-6.051, 4.556, 9.906], [-2.634, 3.172, 9.997], [-0.455, 0.178, 10.956], [-0.595, 3.281, 11.143], [-5.229, 1.743, 11.322], [-3.135, 1.593, 12.034], [-1.686, 0.344, 12.344], [-3.528, 4.284, 12.648], [-0.449, 4.045, 14.266], [-0.43, 1.167, 14.379], [-3.495, 1.364, 14.417], [-3.523, 4.204, 14.969], [-5.156, 2.657, 16.46], [-1.882, 2.674, 16.466], [-1.88, 5.651, 16.476], [-5.155, 5.656, 16.483], [-3.513, 1.25, 18.463], [-3.525, 4.153, 18.423], [-0.48, 4.159, 18.547], [-0.48, 1.257, 18.542], [-4.991, 2.709, 20.492], [-2.036, 2.71, 20.494], [-2.036, 5.605, 20.495], [-4.991, 5.604, 20.493], [-3.513, 1.251, 22.52], [-3.511, 4.155, 22.531], [-0.474, 4.155, 22.487], [-0.473, 1.251, 22.417]]}, "structure_relaxed_in_r2scan": {"lattice_angstrom": [[0.0, 5.808, 0.0], [-6.077, 0.0, 0.0], [2.551, -1.685, 39.328]], "species": ["Pt", "Pt", "Pt", "Pt", "Ga", "Pt", "Y", "Y", "O", "O", "O", "O", "Ga", "Ga", "Ga", "O", "O", "O", "O", "Ga", "Ga", "Ga", "Ga", "O", "O", "O", "O", "O", "O", "O", "O", "Ga", "Ga", "Ga", "Ga", "O", "O", "O", "O", "Ga", "Ga", "Ga", "Ga", "O", "O", "O", "O", "O", "O", "O", "O", "Ga", "Ga", "Ga", "Ga", "O", "O", "O", "O", "Ga", "Ga", "Ga", "Ga", "O", "O", "O", "O", "O", "O", "O", "O", "Ga", "Ga", "Ga", "Ga", "O", "O", "O", "O", "Ga", "Y", "O", "O", "Y", "O", "Ga", "Ga", "Y", "Pt", "Y", "Pt", "Pt", "Pt", "Pt", "Pt", "Y", "Pt", "Y", "Pt", "Pt", "Pt", "Pt", "Pt", "Y", "Pt", "Y", "Pt"], "cartesian_positions_angstrom": [[-4.485, 4.301, -14.973], [-4.482, 1.516, -14.982], [-1.581, 4.299, -14.978], [-1.578, 1.516, -14.973], [-6.07, 0.005, -14.037], [-3.033, 2.91, -13.301], [-3.036, 0.007, -12.722], [0.002, 2.915, -11.714], [-1.636, 1.428, -11.134], [-4.439, 1.424, -11.141], [-4.442, 4.399, -11.109], [-1.635, 4.403, -11.12], [-3.039, 2.915, -10.834], [-4.567, 0.017, -9.926], [-1.509, 0.017, -9.927], [-6.076, 2.894, -9.013], [-3.038, 2.899, -8.947], [-0.0, 0.051, -8.932], [-3.038, 0.052, -8.926], [-1.474, 2.908, -7.92], [-4.602, 2.909, -7.92], [-3.038, 5.721, -7.01], [-0.0, 5.723, -7.002], [-1.517, 4.507, -6.987], [-4.559, 4.508, -6.987], [-1.515, 1.337, -6.881], [-4.561, 1.337, -6.881], [-3.038, 0.156, -5.04], [-0.0, 0.157, -5.036], [-3.038, 2.77, -4.931], [0.0, 2.77, -4.931], [-1.519, 1.561, -4.864], [-4.557, 1.561, -4.864], [-3.038, 4.38, -4.054], [0.0, 4.38, -4.054], [-1.519, 4.423, -3.02], [-4.557, 4.423, -3.02], [-1.519, 1.426, -2.931], [-4.557, 1.426, -2.931], [0.0, 1.469, -1.897], [-3.038, 1.469, -1.897], [-1.519, 4.288, -1.087], [-4.557, 4.288, -1.087], [0.0, 3.079, -1.02], [-3.038, 3.079, -1.02], [0.0, 5.69, -0.913], [-3.038, 5.69, -0.913], [-1.519, 4.504, 0.913], [-4.557, 4.504, 0.913], [-1.519, 1.308, 1.02], [-4.557, 1.308, 1.02], [0.0, 0.099, 1.087], [-3.038, 0.099, 1.087], [-1.519, 2.918, 1.897], [-4.557, 2.918, 1.897], [0.0, 2.961, 2.931], [-3.038, 2.961, 2.931], [0.0, 5.772, 3.02], [-3.038, 5.772, 3.02], [-4.557, 0.006, 4.054], [-1.519, 0.006, 4.054], [0.0, 2.826, 4.864], [-3.038, 2.826, 4.864], [-4.557, 1.616, 4.931], [-1.519, 1.616, 4.931], [-4.574, 4.218, 5.022], [-1.504, 4.228, 5.041], [-3.089, 3.018, 6.867], [-3.065, 5.614, 6.843], [-6.051, 3.064, 6.879], [-6.004, 5.715, 7.01], [-1.475, 4.499, 6.991], [-4.545, 4.402, 7.107], [-3.138, 1.352, 7.738], [-0.026, 1.509, 7.924], [-1.646, 1.604, 8.792], [-1.473, 4.463, 8.842], [-4.54, 1.565, 9.017], [-4.448, 4.32, 9.102], [-6.054, 4.572, 9.897], [-2.625, 3.155, 10.017], [-0.461, 0.201, 10.928], [-0.579, 3.278, 11.106], [-5.229, 1.741, 11.378], [-3.099, 1.656, 11.943], [-1.675, 0.43, 12.334], [-3.522, 4.317, 12.73], [-0.451, 4.06, 14.329], [-0.421, 1.172, 14.344], [-3.507, 1.322, 14.461], [-3.506, 4.164, 15.044], [-5.171, 2.621, 16.416], [-1.859, 2.615, 16.428], [-1.852, 5.641, 16.41], [-5.172, 5.646, 16.445], [-3.511, 1.218, 18.377], [-3.52, 4.12, 18.255], [-0.483, 4.133, 18.481], [-0.475, 1.233, 18.55], [-4.962, 2.701, 20.386], [-2.076, 2.707, 20.369], [-2.069, 5.554, 20.377], [-4.96, 5.547, 20.375], [-3.515, 1.222, 22.356], [-3.516, 4.123, 22.414], [-0.481, 4.127, 22.344], [-0.478, 1.223, 22.192]]}}, {"contact_face": "(110)", "contact_strains_percent": [0.3, -1.1], "area_angstrom2": 70.6, "formula": "Ga53O81Pt36Y16", "electron_barrier_eV": 0.86, "hole_barrier_eV": 3.33, "interface_energy_J_per_m2": -0.19, "rough_electron_barriers_at_the_semiconductors_upper_and_lower_faces_from_the_field_in_its_middle_eV": [0.55, 1.16], "k_mesh": [6, 2, 1], "largest_force_eV_per_angstrom": 0.119, "relaxation_settled": true, "thickest_mixed_layer_angstrom": 0.7, "contact_atoms": 52, "contact_atoms_over_3.6_angstrom_from_the_semiconductors": 30, "structure_from_the_learned_potential": {"lattice_angstrom": [[0.0, 5.808, 0.0], [-12.153, 0.0, 0.0], [-3.325, 1.508, 33.571]], "species": ["Y", "Y", "Pt", "Pt", "Pt", "Y", "Pt", "Pt", "Pt", "Pt", "Pt", "Pt", "Pt", "Pt", "O", "Y", "Y", "Y", "Ga", "Ga", "Ga", "O", "O", "O", "O", "O", "O", "O", "O", "Ga", "Ga", "Ga", "Ga", "Ga", "Ga", "Ga", "Ga", "O", "O", "O", "O", "O", "O", "O", "O", "O", "O", "O", "O", "O", "O", "O", "O", "Ga", "Ga", "Ga", "Ga", "Ga", "Ga", "Ga", "Ga", "O", "O", "O", "O", "O", "O", "O", "O", "Ga", "Ga", "Ga", "Ga", "Ga", "Ga", "Ga", "Ga", "O", "O", "O", "O", "O", "O", "O", "O", "O", "O", "O", "O", "O", "O", "O", "O", "Ga", "Ga", "Ga", "Ga", "Ga", "Ga", "Ga", "Ga", "O", "O", "O", "O", "O", "O", "O", "O", "Ga", "Ga", "Ga", "Ga", "Ga", "Ga", "Ga", "Ga", "O", "O", "O", "O", "O", "O", "O", "O", "O", "O", "O", "O", "O", "O", "O", "Ga", "O", "Ga", "Ga", "Ga", "Ga", "Ga", "Ga", "Ga", "O", "O", "O", "O", "O", "O", "O", "O", "Y", "Ga", "Y", "Ga", "Y", "Y", "Pt", "Pt", "Pt", "Pt", "Pt", "Pt", "Pt", "Y", "Pt", "Y", "Pt", "Pt", "Y", "Pt", "Pt", "Pt", "Pt", "Pt", "Pt", "Pt", "Pt", "Pt", "Y", "Y", "Y", "Pt", "Pt", "Pt", "Pt", "Pt", "Pt"], "cartesian_positions_angstrom": [[-3.484, 4.217, -13.974], [-11.715, 4.219, -14.014], [-11.744, 1.316, -13.893], [-3.451, 1.316, -13.89], [-7.596, 1.275, -13.729], [-7.594, 4.163, -13.546], [-5.446, 2.619, -12.459], [-9.749, 2.624, -12.469], [-5.498, -0.063, -12.481], [-9.694, -0.057, -12.484], [-1.524, 0.038, -12.269], [-1.519, 2.722, -12.307], [-3.575, 4.171, -11.269], [-11.619, 4.183, -11.298], [-7.602, 3.792, -10.889], [-11.345, 1.254, -10.365], [-7.624, 1.476, -10.477], [-3.94, 1.232, -10.292], [-5.892, 4.412, -10.311], [-9.313, 4.422, -10.307], [-1.524, 5.048, -9.927], [-6.004, 0.238, -9.248], [-9.183, 0.233, -9.242], [-0.119, -0.036, -8.915], [-2.924, -0.047, -8.902], [-9.129, 2.992, -8.888], [-6.052, 2.991, -8.886], [-12.116, 2.769, -8.833], [-3.082, 2.766, -8.822], [-1.519, 2.807, -7.824], [-7.593, 3.077, -7.766], [-10.644, 2.992, -7.734], [-4.547, 3.006, -7.716], [-6.058, 0.082, -7.179], [-9.136, 0.076, -7.187], [-0.033, 5.692, -7.025], [-2.998, 5.691, -7.015], [-7.593, 4.728, -7.1], [-10.584, 4.608, -6.965], [-4.607, 4.618, -6.949], [-1.516, 4.41, -6.918], [-7.593, 1.437, -6.962], [-4.587, 1.371, -6.885], [-10.606, 1.368, -6.885], [-1.518, 1.269, -6.819], [-3.05, 0.147, -5.059], [0.014, 0.145, -5.062], [-9.093, 0.169, -5.086], [-6.097, 0.17, -5.084], [-3.038, 2.77, -4.931], [0.0, 2.77, -4.931], [-9.115, 2.77, -4.931], [-6.076, 2.77, -4.931], [-1.519, 1.561, -4.864], [-10.634, 1.561, -4.864], [-7.596, 1.561, -4.864], [-4.557, 1.561, -4.864], [-3.038, 4.38, -4.054], [0.0, 4.38, -4.054], [-9.115, 4.38, -4.054], [-6.076, 4.38, -4.054], [-1.519, 4.423, -3.02], [-10.634, 4.423, -3.02], [-7.596, 4.423, -3.02], [-4.557, 4.423, -3.02], [-1.519, 1.426, -2.931], [-10.634, 1.426, -2.931], [-7.596, 1.426, -2.931], [-4.557, 1.426, -2.931], [0.0, 1.469, -1.897], [-9.115, 1.469, -1.897], [-6.076, 1.469, -1.897], [-3.038, 1.469, -1.897], [-1.519, 4.288, -1.087], [-10.634, 4.288, -1.087], [-7.596, 4.288, -1.087], [-4.557, 4.288, -1.087], [0.0, 3.079, -1.02], [-9.115, 3.079, -1.02], [-6.076, 3.079, -1.02], [-3.038, 3.079, -1.02], [0.0, 5.69, -0.913], [-9.115, 5.69, -0.913], [-6.076, 5.69, -0.913], [-3.038, 5.69, -0.913], [-1.519, 4.504, 0.913], [-10.634, 4.504, 0.913], [-7.596, 4.504, 0.913], [-4.557, 4.504, 0.913], [-1.519, 1.308, 1.02], [-10.634, 1.308, 1.02], [-7.596, 1.308, 1.02], [-4.557, 1.308, 1.02], [0.0, 0.099, 1.087], [-9.115, 0.099, 1.087], [-6.076, 0.099, 1.087], [-3.038, 0.099, 1.087], [-1.519, 2.918, 1.897], [-10.634, 2.918, 1.897], [-7.596, 2.918, 1.897], [-4.557, 2.918, 1.897], [0.0, 2.961, 2.931], [-9.115, 2.961, 2.931], [-6.076, 2.961, 2.931], [-3.038, 2.961, 2.931], [0.0, 5.772, 3.02], [-9.115, 5.772, 3.02], [-6.076, 5.772, 3.02], [-3.038, 5.772, 3.02], [-10.634, 0.006, 4.054], [-7.596, 0.006, 4.054], [-4.557, 0.006, 4.054], [-1.519, 0.006, 4.054], [0.0, 2.826, 4.864], [-9.115, 2.826, 4.864], [-6.076, 2.826, 4.864], [-3.038, 2.826, 4.864], [-10.634, 1.616, 4.931], [-7.596, 1.616, 4.931], [-4.557, 1.616, 4.931], [-1.519, 1.616, 4.931], [-10.654, 4.257, 5.1], [-7.592, 4.249, 5.096], [-4.56, 4.208, 5.069], [-1.502, 4.216, 5.079], [-9.145, 3.144, 6.812], [-6.044, 2.984, 6.888], [-3.022, 2.975, 6.917], [-3.046, 5.534, 6.873], [-0.018, 3.02, 6.917], [-6.032, 5.591, 6.968], [-0.035, 5.654, 7.011], [-7.56, 4.428, 7.085], [-9.138, 5.665, 7.171], [-4.553, 4.337, 7.124], [-10.701, 4.438, 7.13], [-1.512, 4.388, 7.118], [-3.009, 1.307, 7.668], [-9.104, 1.609, 7.686], [-6.05, 1.384, 7.785], [0.0, 1.444, 7.859], [-7.611, 1.457, 8.82], [-4.476, 1.356, 8.879], [-1.576, 1.422, 8.918], [-10.58, 1.457, 8.901], [-7.624, 4.196, 8.954], [-4.477, 4.202, 9.082], [-10.703, 4.245, 9.065], [-1.607, 4.37, 9.076], [-9.126, 5.535, 9.745], [-4.67, 5.669, 10.252], [-2.917, 2.998, 10.262], [-1.12, 5.641, 10.347], [-6.896, 2.93, 10.536], [-10.98, 2.86, 10.695], [-6.848, 5.789, 11.412], [-4.742, 1.472, 12.243], [-0.875, 1.408, 12.208], [-8.912, 1.455, 12.328], [-4.792, 4.173, 12.341], [-8.893, 4.177, 12.348], [-0.875, 4.147, 12.308], [-10.959, 5.721, 13.654], [-2.816, 2.799, 13.731], [-2.819, 5.717, 13.718], [-6.833, 2.813, 13.786], [-10.944, 2.81, 13.74], [-6.855, 5.723, 14.024], [-4.796, 4.251, 15.293], [-8.967, 4.274, 15.283], [-0.774, 4.28, 15.231], [-4.793, 1.38, 15.284], [-8.966, 1.359, 15.28], [-0.779, 1.346, 15.214], [-6.904, 5.725, 16.786], [-10.938, 5.711, 16.756], [-2.788, 5.723, 16.677], [-6.932, 2.816, 16.723], [-10.948, 2.809, 16.762], [-2.739, 2.813, 16.744], [-4.848, 1.397, 18.149], [-8.958, 1.338, 18.225], [-0.741, 1.327, 18.219], [-4.847, 4.256, 18.128], [-8.955, 4.268, 18.237], [-0.745, 4.278, 18.232]]}, "structure_relaxed_in_r2scan": {"lattice_angstrom": [[0.0, 5.808, 0.0], [-12.153, 0.0, 0.0], [-3.302, 1.423, 33.475]], "species": ["Y", "Y", "Pt", "Pt", "Pt", "Y", "Pt", "Pt", "Pt", "Pt", "Pt", "Pt", "Pt", "Pt", "O", "Y", "Y", "Y", "Ga", "Ga", "Ga", "O", "O", "O", "O", "O", "O", "O", "O", "Ga", "Ga", "Ga", "Ga", "Ga", "Ga", "Ga", "Ga", "O", "O", "O", "O", "O", "O", "O", "O", "O", "O", "O", "O", "O", "O", "O", "O", "Ga", "Ga", "Ga", "Ga", "Ga", "Ga", "Ga", "Ga", "O", "O", "O", "O", "O", "O", "O", "O", "Ga", "Ga", "Ga", "Ga", "Ga", "Ga", "Ga", "Ga", "O", "O", "O", "O", "O", "O", "O", "O", "O", "O", "O", "O", "O", "O", "O", "O", "Ga", "Ga", "Ga", "Ga", "Ga", "Ga", "Ga", "Ga", "O", "O", "O", "O", "O", "O", "O", "O", "Ga", "Ga", "Ga", "Ga", "Ga", "Ga", "Ga", "Ga", "O", "O", "O", "O", "O", "O", "O", "O", "O", "O", "O", "O", "O", "O", "O", "Ga", "O", "Ga", "Ga", "Ga", "Ga", "Ga", "Ga", "Ga", "O", "O", "O", "O", "O", "O", "O", "O", "Y", "Ga", "Y", "Ga", "Y", "Y", "Pt", "Pt", "Pt", "Pt", "Pt", "Pt", "Pt", "Y", "Pt", "Y", "Pt", "Pt", "Y", "Pt", "Pt", "Pt", "Pt", "Pt", "Pt", "Pt", "Pt", "Pt", "Y", "Y", "Y", "Pt", "Pt", "Pt", "Pt", "Pt", "Pt"], "cartesian_positions_angstrom": [[-3.506, 4.272, -13.93], [-11.703, 4.273, -13.975], [-11.735, 1.368, -13.808], [-3.481, 1.368, -13.811], [-7.605, 1.337, -13.703], [-7.604, 4.233, -13.534], [-5.458, 2.704, -12.405], [-9.753, 2.709, -12.412], [-5.515, 0.003, -12.401], [-9.693, 0.015, -12.407], [-1.53, 0.066, -12.25], [-1.525, 2.754, -12.224], [-3.577, 4.242, -11.221], [-11.63, 4.256, -11.26], [-7.599, 3.766, -10.887], [-11.547, 1.359, -10.485], [-7.608, 1.46, -10.383], [-3.682, 1.336, -10.466], [-5.91, 4.452, -10.298], [-9.296, 4.451, -10.312], [-1.514, 5.03, -9.916], [-6.094, 0.184, -9.155], [-9.084, 0.167, -9.154], [-0.119, 0.012, -8.923], [-2.914, 0.005, -8.92], [-9.105, 2.988, -8.864], [-6.092, 2.995, -8.859], [-12.134, 2.788, -8.805], [-3.067, 2.782, -8.805], [-1.523, 2.826, -7.786], [-7.6, 3.079, -7.721], [-10.633, 2.976, -7.757], [-4.563, 2.98, -7.752], [-6.063, 0.052, -7.183], [-9.128, 0.048, -7.186], [-0.019, 5.706, -7.042], [-3.016, 5.705, -7.038], [-7.595, 4.694, -6.967], [-10.594, 4.59, -6.953], [-4.597, 4.594, -6.95], [-1.518, 4.442, -6.908], [-7.596, 1.431, -6.907], [-4.586, 1.361, -6.863], [-10.605, 1.359, -6.865], [-1.52, 1.278, -6.798], [-3.05, 0.153, -5.035], [0.012, 0.153, -5.036], [-9.107, 0.178, -5.039], [-6.085, 0.179, -5.038], [-3.038, 2.77, -4.931], [0.0, 2.77, -4.931], [-9.115, 2.77, -4.931], [-6.076, 2.77, -4.931], [-1.519, 1.561, -4.864], [-10.634, 1.561, -4.864], [-7.596, 1.561, -4.864], [-4.557, 1.561, -4.864], [-3.038, 4.38, -4.054], [0.0, 4.38, -4.054], [-9.115, 4.38, -4.054], [-6.076, 4.38, -4.054], [-1.519, 4.423, -3.02], [-10.634, 4.423, -3.02], [-7.596, 4.423, -3.02], [-4.557, 4.423, -3.02], [-1.519, 1.426, -2.931], [-10.634, 1.426, -2.931], [-7.596, 1.426, -2.931], [-4.557, 1.426, -2.931], [0.0, 1.469, -1.897], [-9.115, 1.469, -1.897], [-6.076, 1.469, -1.897], [-3.038, 1.469, -1.897], [-1.519, 4.288, -1.087], [-10.634, 4.288, -1.087], [-7.596, 4.288, -1.087], [-4.557, 4.288, -1.087], [0.0, 3.079, -1.02], [-9.115, 3.079, -1.02], [-6.076, 3.079, -1.02], [-3.038, 3.079, -1.02], [0.0, 5.69, -0.913], [-9.115, 5.69, -0.913], [-6.076, 5.69, -0.913], [-3.038, 5.69, -0.913], [-1.519, 4.504, 0.913], [-10.634, 4.504, 0.913], [-7.596, 4.504, 0.913], [-4.557, 4.504, 0.913], [-1.519, 1.308, 1.02], [-10.634, 1.308, 1.02], [-7.596, 1.308, 1.02], [-4.557, 1.308, 1.02], [0.0, 0.099, 1.087], [-9.115, 0.099, 1.087], [-6.076, 0.099, 1.087], [-3.038, 0.099, 1.087], [-1.519, 2.918, 1.897], [-10.634, 2.918, 1.897], [-7.596, 2.918, 1.897], [-4.557, 2.918, 1.897], [0.0, 2.961, 2.931], [-9.115, 2.961, 2.931], [-6.076, 2.961, 2.931], [-3.038, 2.961, 2.931], [0.0, 5.772, 3.02], [-9.115, 5.772, 3.02], [-6.076, 5.772, 3.02], [-3.038, 5.772, 3.02], [-10.634, 0.006, 4.054], [-7.596, 0.006, 4.054], [-4.557, 0.006, 4.054], [-1.519, 0.006, 4.054], [0.0, 2.826, 4.864], [-9.115, 2.826, 4.864], [-6.076, 2.826, 4.864], [-3.038, 2.826, 4.864], [-10.634, 1.616, 4.931], [-7.596, 1.616, 4.931], [-4.557, 1.616, 4.931], [-1.519, 1.616, 4.931], [-10.652, 4.245, 5.064], [-7.595, 4.239, 5.065], [-4.568, 4.202, 5.03], [-1.501, 4.211, 5.044], [-9.146, 3.126, 6.794], [-6.046, 2.984, 6.867], [-3.033, 2.989, 6.872], [-3.042, 5.548, 6.828], [-0.016, 3.023, 6.893], [-6.038, 5.593, 6.94], [-0.028, 5.657, 6.987], [-7.562, 4.423, 7.089], [-9.14, 5.659, 7.133], [-4.55, 4.353, 7.125], [-10.699, 4.434, 7.14], [-1.511, 4.405, 7.128], [-3.027, 1.316, 7.648], [-9.115, 1.596, 7.688], [-6.055, 1.378, 7.787], [-0.023, 1.443, 7.865], [-7.619, 1.448, 8.802], [-4.485, 1.358, 8.853], [-1.608, 1.488, 8.858], [-10.589, 1.442, 8.883], [-7.624, 4.191, 8.941], [-4.446, 4.233, 9.05], [-10.696, 4.224, 9.05], [-1.601, 4.404, 9.064], [-9.127, 5.528, 9.757], [-4.658, 5.654, 10.286], [-2.901, 2.986, 10.223], [-1.099, 5.564, 10.448], [-6.91, 2.916, 10.543], [-10.962, 2.838, 10.704], [-6.848, 5.766, 11.387], [-4.736, 1.46, 12.209], [-0.839, 1.376, 12.209], [-8.885, 1.451, 12.284], [-4.79, 4.148, 12.308], [-8.869, 4.164, 12.312], [-0.844, 4.072, 12.335], [-10.923, 5.707, 13.663], [-2.828, 2.775, 13.717], [-2.807, 5.695, 13.693], [-6.82, 2.801, 13.792], [-10.894, 2.8, 13.758], [-6.823, 5.711, 13.998], [-4.78, 4.236, 15.276], [-8.936, 4.259, 15.263], [-0.766, 4.263, 15.221], [-4.778, 1.372, 15.271], [-8.938, 1.344, 15.259], [-0.769, 1.337, 15.188], [-6.882, 5.714, 16.757], [-10.92, 5.703, 16.741], [-2.769, 5.71, 16.641], [-6.909, 2.803, 16.713], [-10.933, 2.793, 16.732], [-2.727, 2.797, 16.716], [-4.83, 1.383, 18.138], [-8.944, 1.33, 18.208], [-0.728, 1.32, 18.201], [-4.826, 4.22, 18.108], [-8.949, 4.252, 18.209], [-0.72, 4.259, 18.203]]}}], "notes_on_the_results": {"notes": ["in cell 1 one or more of the contact's atoms have at least four O neighbours, as in their oxide, which the mixed layer's thickness can miss; the barrier is that of this reacted interface", "in 1 of its 2 cells the two crystals have mixed, so the interface isn't abrupt: the barrier there is that of the mixed layer found, and not of the contact's own crystal and face, and the interface energy includes the heat of that reaction, as far as this thin cell and short search let it go", "the search could add or remove atoms at the chemical potentials given, as if from a reservoir, and the interface energy includes what that gained; had the two crystals been their only source, with pure elements left over, the same cells would give 1.33 J/m², or less if those elements reacted in turn", "the valence edge is the highest level on the k-mesh, without spin–orbit coupling, so the gap and the hole barrier may be a little over this method's converged values"]}, "run_times": ["structure search with the learned potential PET-MAD, 2 runs (107 to 186 atoms): 659 to 1,111 s each on 16 vCPUs (AMD EPYC).", "r²SCAN relaxation, 2 runs (107 to 186 atoms): 155 to 299 s each on 16 vCPUs (AMD EPYC, Intel Xeon).", "r²SCAN single point (107 atoms): 276 s on 16 vCPUs (AMD EPYC).", "r²SCAN single point (186 atoms): 297 s on 16 vCPUs (AMD EPYC)."]}